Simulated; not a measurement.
{"formula": "ScNb2Fe9", "space_group": "R-3m", "property": "magnetic moments under pressure", "method": {"name": "r²SCAN, from cells of slightly less and more volume with the shape and atoms relaxed, at 0 K", "program": "dft", "known_error": "In our tests of r²SCAN on three strongly magnetic metals, the net moment's fall with pressure was within 12% of the measured one in two of them, but three times too small in YFe₂, and in 29 crystals whose d ln m/d ln V was 1 or more, another meta-GGA found no magnetic order in half, and typically differed by a factor of two in the rest."}, "notes": ["The remaining notes are on the crystal's structure and ground state.", "r²SCAN puts the magnetic metals Cr, Fe and Co too low in energy beside many of their compounds, so one that has been made can seem unstable, most of all where that element is among its competing phases.", "r²SCAN can give a metal moments that are too large, or that the real one lacks, and can choose the wrong order."], "structure": {"cell": {"a": 4.889, "c": 23.661}, "sites": [["Sc", "3a", 0, 0, 0], ["Nb", "6c", 0, 0, 0.1431], ["Fe", "3b", 0, 0, 0.5], ["Fe", "6c", 0, 0, 0.3331], ["Fe", "18h", 0.1655, 0.8345, 0.2484]], "relaxed_in": "r²SCAN", "starting_structure": "a calculated one from the Alexandria database"}, "values": {"log_moment_slope_with_log_volume": 1.08, "hydrostatic_bulk_modulus_GPa": 158}, "ground_state": {"method": "r²SCAN", "program": "dft", "energy_above_hull_meV_per_atom": 35, "magnetic_order": "ferrimagnetic"}, "notes_on_the_results": {"notes": ["With 2% less and more volume (steps of 0.02 in ln V), and the shape and atoms relaxed, in the same magnetic order, the pressure changes by +3.31 and −2.99 GPa, which is a bulk modulus of 158 GPa. Each 1% of volume changes a by 0.33% and c by 0.33%.", "The integral of the spin density's size, which is 2.25 μB per atom, changes by −2.15% when squeezed and by +2.17% when stretched, so d ln m/d ln V is 1.08. The net moment changes by −0.203 and +0.202 μB per formula unit."]}, "run_times": {"this_property": ["r²SCAN relaxation in a fixed cell, 5 runs (12 atoms, 500 k-points, spin-polarised): from 29 s (3 steps) to 46 s (2 steps) on 16 vCPUs (Intel Xeon), summing to 3.0 min."]}}